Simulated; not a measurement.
{"formula": "MnRh3Pt", "space_group": "P2_1/m", "property": "electric field gradients and quadrupole couplings", "method": {"name": "r²SCAN", "program": "dft", "known_error": "These runs use the DFT code's usual PAW data, as the ground state did."}, "notes": ["The gradients are for atoms at rest. Vzz is the tensor's principal value of largest size. A coupling is the size of eQVzz/h, for the isotope's tabulated quadrupole moment Q (Stone, IAEA, INDC(NDS)-0833, 2021). A site's number counts its element's sites in the structure's order.", "Spin–orbit coupling is left out, which can move the gradients at and beside Pt. In our tests it moved some heavy elements' by next to nothing, and Bi's in Bi₂Se₃ by over half.", "We haven't compared a gradient at Pt with measurement, so the known error doesn't cover it.", "The gradients are those of the magnetic state, whose order, uneven filling of the orbitals or slight distortion can give a site a gradient or an asymmetry that the structure's symmetry forbids. Where it makes a site's atoms differ, the largest is given. An NQR line leaves out the hyperfine field of that order, which would split it.", "The remaining notes are on the crystal's structure and ground state.", "r²SCAN can give a metal moments that are too large, or that the real one lacks, and can choose the wrong order."], "caution": "Some of these results are doubtful; see the notes after them.", "structure": {"cell": {"a": 6.015, "b": 3.85, "c": 6.067, "beta": 90.3}, "sites": [["Mn", "2e", 0.0534, 0.25, 0.3445], ["Rh", "2e", 0.2433, 0.25, 0.7537], ["Rh", "2e", 0.4512, 0.25, 0.1459], ["Rh", "2e", 0.8494, 0.25, 0.9567], ["Pt", "2e", 0.6603, 0.25, 0.5479]], "relaxed_in": "r²SCAN", "starting_structure": "a calculated one from the Alexandria database"}, "values": {"sites": {"Mn": {"Vzz_1e21_V_per_m2": -1.1, "asymmetry": 0.77, "isotope": "55Mn", "quadrupole_coupling_size_MHz": 8.78, "highest_NQR_line_MHz": 2.41}, "Rh1": {"Vzz_1e21_V_per_m2": -2.25, "asymmetry": 0.78}, "Rh2": {"Vzz_1e21_V_per_m2": -0.43, "asymmetry": 0.92}, "Rh3": {"Vzz_1e21_V_per_m2": 2.69, "asymmetry": 0.58}, "Pt": {"Vzz_1e21_V_per_m2": 0.95, "asymmetry": 0.67, "Vzz_axis": "along a"}}}, "ground_state": {"method": "r²SCAN", "program": "dft", "energy_above_hull_meV_per_atom": 77, "magnetic_order": "antiferromagnetic"}, "notes_on_the_results": {"notes": ["By Löwdin's projections in the DFT code, Pt's d orbitals hold 8.95 electrons, and dxy + dx²−y² − (dxz + dyz)/2 − dz² is −0.06, with z along the axis of Vzz. These counts move charge from anions to cations, so they compare only between sites with like neighbours, and to about 0.03 electron. A positive imbalance makes Vzz more positive, but uneven p orbitals, which aren't counted, often outweigh it.", "The gradient at Pt is what is left of large parts that cancel.", "At Mn, Rh1, Rh2 and Rh3, a coarser mesh of k-points may change the gradient by up to a quarter, or by 0.04 × 10²¹ V/m² where it is small.", "Where the asymmetry is near 1, Vzz's sign and axis say little."]}, "run_times": {"this_property": ["r²SCAN single point with electric field gradients (20 atoms, 672 k-points, spin-polarised): 5.2 min on 16 vCPUs (Intel Xeon).", "r²SCAN single point with electric field gradients on a coarser k-mesh as a check (20 atoms, 288 k-points, spin-polarised): 2.5 min on 16 vCPUs (Intel Xeon).", "r²SCAN single point (20 atoms, 288 k-points, spin-polarised): 2.0 min on 16 vCPUs (Intel Xeon).", "Together these used 2.6 vCPU-hours."]}}